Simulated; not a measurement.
{"series": "XPS lines: As in place of the Si on the dangling bonds in a stack of SiO₂ on Si(001)", "what_changes": "the site. The atom with the hole differs too, as each member says", "about": "These values are gathered from the members' own records, and the series may have further members that aren't given here. A pair of members is compared in the methods that have both. The methods disagree on it if two put it in opposite orders, each by more than any stated margin, and it's otherwise too close to tell if one is within that margin. Signs are counted likewise. A percentage is null where the mean size is within the margin. Agreement between methods doesn't show that they're right.", "quantities": [{"quantity": "the added atom's As 3d binding energy from the valence edge of Si, less that of gaseous AsH₃ from the vacuum, in eV, with the defect in charge 0", "methods_and_checks": ["XPS binding energies by ΔSCF in VASP 6.6.1, with plane waves to 420 eV and PAW potentials, in the screened hybrid HSE06, the meta-GGA r²SCAN and the GGA PBEsol, each self-consistent. A binding energy is the total energy with one core electron taken from one atom, less the ground state's, with the atoms held. The valence electrons relax about the hole. The hole is spherical and has no spin, and the other core electrons are frozen, so there are no multiplets, spin–orbit splittings, satellites or widths. The structures were relaxed beforehand in our DFT code's HSE06. The runs have the one k-point (¼, ¼, ¼). The electron leaves the cell, and the hole's periodic images are removed by this study's own solution of Komsa and Pasquarello's model, with the layers' calculated optical permittivities. That leaves a lone hole at its nearest interface, with the thick layer on each side going on for ever, and with any layer of under 8.5 Å between them as it is. No layer has free carriers. The defect has the lowest form that a search found near its site, from starts that were built by rule or proposed by learned potentials. It's named as it was built, and its bonds show what it became. Only a few of the added and near atoms have a hole. Most near ones were picked for a bond to an added atom or for the largest change of their potential in our DFT code, so they aren't typical. Each charge has the spin that a search for lower electronic states found in our DFT code, and keeps it with the hole. Of the charges that stayed at the defect, those given are up to three that HSE06 has lowest as the Fermi level crosses the gap of Si, with the one at its top, and the neutral one of a bare O vacancy. None under −4 was tried, and those over +4 only for some impurities and added protons. The defect's own images are removed by that model too, with static permittivities, and its cell is lined up with the clean stack at the far atoms. Each binding energy is calculated as a difference from the same line in a gas. A shift uses no measured value. The valence edge of Si is its bulk's, at the layer's middle in the clean stack, in each functional's own bands, and a crystal's includes spin–orbit coupling. Its distance from this cell's last filled level is our DFT code's, with r²SCAN's for PBEsol. A measurement from the Fermi level is higher by that level's height over the edge. Against measurements, this study's HSE06 values (r²SCAN's at metals) were off on average by 0.32 eV (28.4%) in 55 shifts of atoms at interfaces or defects (with the right sign in 50 of the 51 of 0.3 eV or more), 0.33 eV (12.1%) in 16 shifts between layers (with the right sign in 16 of the 16 of 0.3 eV or more) and 0.42 eV (42% of a typical shift of 1 eV) in 38 lines counted from another element's or from a metal's Fermi level. Our marks are 25% with nine right signs in ten for each of the first two groups, and 0.5 eV for the third. By those, the first misses. Without GeO₂'s values, whose miss led us to change Ge's PAW file, the first group was 0.29 eV (26.6%) off, and the first misses. 49 more measured values have no calculated one. A measured peak's assignment to a bonding is itself often inferred, and some were measured on another shell, as Ga's and Ge's 3d. Of the shifts in the first two groups, As's 2 were 0.53 eV (54%) off. As a test of the frozen core, HSE06's shifts between gas molecules were set against all-electron ΔSCF in PySCF: As 3d was, in one shift, 0.16 eV (4%) too large. Each value is one atom's, in one small model, and atoms of one bonding differ by a few tenths of an eV in a glass. The core is frozen but for the hole."], "members": [{"member": "a dangling bond on Si, backed by three O, with As in place of the Si (built at H139 and Si138), 3.0 Å into the amorphous SiO₂ from interface 1: As259, added, with bonds to three O", "HSE06": -4.39, "r²SCAN": -4.23}, {"member": "a dangling bond on Si, backed by three Si (a model of the Pb1 centre), with As in place of the Si (built at H136 and Si7), 0.5 Å into the Si from interface 2: As259, added, with bonds to three Si", "HSE06": -8.21, "r²SCAN": -8.06, "PBEsol": -7.8}], "agreement": {"margin": 0.1, "all methods": {"on_each_member's_sign": {"agree": 2, "disagree": 0}, "on_each_pair's_order": {"agree": 1, "disagree": 0}}, "r²SCAN against HSE06": {"on_each_member's_sign": {"agree": 2, "disagree": 0}, "on_each_pair's_order": {"agree": 1, "disagree": 0}, "mean_difference": 0.155, "mean_absolute_difference_as_percent_of_the_mean_size": 2.5, "mean_absolute_difference_in_changes_between_members_as_percent_of_their_mean_size": 0.3}}}, {"quantity": "the change that the defect makes in an atom's O 1s binding energy, in eV, with the defect in charge 0", "methods_and_checks": ["XPS binding energies by ΔSCF in VASP 6.6.1, with plane waves to 420 eV and PAW potentials, in the screened hybrid HSE06, the meta-GGA r²SCAN and the GGA PBEsol, each self-consistent. A binding energy is the total energy with one core electron taken from one atom, less the ground state's, with the atoms held. The valence electrons relax about the hole. The hole is spherical and has no spin, and the other core electrons are frozen, so there are no multiplets, spin–orbit splittings, satellites or widths. The structures were relaxed beforehand in our DFT code's HSE06. The runs have the one k-point (¼, ¼, ¼). The electron leaves the cell, and the hole's periodic images are removed by this study's own solution of Komsa and Pasquarello's model, with the layers' calculated optical permittivities. That leaves a lone hole at its nearest interface, with the thick layer on each side going on for ever, and with any layer of under 8.5 Å between them as it is. No layer has free carriers. The defect has the lowest form that a search found near its site, from starts that were built by rule or proposed by learned potentials. It's named as it was built, and its bonds show what it became. Only a few of the added and near atoms have a hole. Most near ones were picked for a bond to an added atom or for the largest change of their potential in our DFT code, so they aren't typical. Each charge has the spin that a search for lower electronic states found in our DFT code, and keeps it with the hole. Of the charges that stayed at the defect, those given are up to three that HSE06 has lowest as the Fermi level crosses the gap of Si, with the one at its top, and the neutral one of a bare O vacancy. None under −4 was tried, and those over +4 only for some impurities and added protons. The defect's own images are removed by that model too, with static permittivities, and its cell is lined up with the clean stack at the far atoms. Each binding energy is calculated as a difference from the same line in a gas, and put on an absolute scale by the measured O 1s at 539.9 eV in H₂O (as given in Huang, J. Chem. Theory Comput., 20, 7990, 2024). A shift uses no measured value. The valence edge of Si is its bulk's, at the layer's middle in the clean stack, in each functional's own bands, and a crystal's includes spin–orbit coupling. Its distance from this cell's last filled level is our DFT code's, with r²SCAN's for PBEsol. A measurement from the Fermi level is higher by that level's height over the edge. Against measurements, this study's HSE06 values (r²SCAN's at metals) were off on average by 0.32 eV (28.4%) in 55 shifts of atoms at interfaces or defects (with the right sign in 50 of the 51 of 0.3 eV or more), 0.33 eV (12.1%) in 16 shifts between layers (with the right sign in 16 of the 16 of 0.3 eV or more) and 0.42 eV (42% of a typical shift of 1 eV) in 38 lines counted from another element's or from a metal's Fermi level. Our marks are 25% with nine right signs in ten for each of the first two groups, and 0.5 eV for the third. By those, the first misses. Without GeO₂'s values, whose miss led us to change Ge's PAW file, the first group was 0.29 eV (26.6%) off, and the first misses. 49 more measured values have no calculated one. A measured peak's assignment to a bonding is itself often inferred, and some were measured on another shell, as Ga's and Ge's 3d. Of the shifts in the first two groups, O's 12 were 0.50 eV (32.1%) off. As a test of the frozen core, HSE06's shifts between gas molecules were set against all-electron ΔSCF in PySCF: O 1s was, on average over 15 shifts, 0.02 eV (1%) off. Each value is one atom's, in one small model, and atoms of one bonding differ by a few tenths of an eV in a glass. The core is frozen but for the hole."], "members": [{"member": "a dangling bond on Si, backed by three O, with As in place of the Si (built at H139 and Si138), 3.0 Å into the amorphous SiO₂ from interface 1: O176, bonded to the added As, with bonds to one As and one Si", "HSE06": -0.49, "r²SCAN": -0.49, "PBEsol": -0.48}, {"member": "a dangling bond on Si, backed by three Si (a model of the Pb1 centre), with As in place of the Si (built at H136 and Si7), 0.5 Å into the Si from interface 2: O135, 3.4 Å from the defect's centre, with bonds to two Si", "HSE06": 0.06, "r²SCAN": 0.07, "PBEsol": 0.05}], "agreement": {"margin": 0.1, "all methods": {"on_each_member's_sign": {"agree": 1, "disagree": 0, "too_close_to_tell": 1}, "on_each_pair's_order": {"agree": 1, "disagree": 0}}, "r²SCAN against HSE06": {"on_each_member's_sign": {"agree": 1, "disagree": 0, "too_close_to_tell": 1}, "on_each_pair's_order": {"agree": 1, "disagree": 0}, "mean_difference": 0.005, "mean_absolute_difference_as_percent_of_the_mean_size": 1.8, "mean_absolute_difference_in_changes_between_members_as_percent_of_their_mean_size": 1.8}, "PBEsol against HSE06": {"on_each_member's_sign": {"agree": 1, "disagree": 0, "too_close_to_tell": 1}, "on_each_pair's_order": {"agree": 1, "disagree": 0}, "mean_difference": 0.0, "mean_absolute_difference_as_percent_of_the_mean_size": 3.6, "mean_absolute_difference_in_changes_between_members_as_percent_of_their_mean_size": 3.6}}}]}